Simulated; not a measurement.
{"film": "amorphous In–Ga–Zn oxide (In:Ga:Zn = 3:2:1)", "defect": "one H in an oxygen vacancy", "method": "Plane-wave PAW DFT in VASP 6.6.1, with the potentials In_d, Ga_d_GW, Zn, O and H, at 450 eV, in a periodic amorphous cell of about 72 metal atoms, made self-consistent at the one k-point (¼, ¼, ¼). Each run begins with a rough one in PBEsol, which in a charged cell gives a BRMIX warning, as it starts from neutral atoms. Every run is a single point at a structure that r²SCAN relaxed in our DFT code, in a cell that a learned potential had quenched. A defect's structure is a minimum from a search about one site. It needn't be the lowest there, nor its charge the stable one. The cell has one defect for about 100 O, and a uniform background cancels any charge. Its O are matched to the perfect film's by the least movement, which also names any vacant site, and a distance from the defect is from the nearest of that site and its H. r²SCAN and LAK are meta-GGAs, and HSE06 is a screened hybrid. A quadrupole coupling, as NMR sees it, is C_Q = eQV_zz/h, where V_zz is the largest principal value in size of the electric field gradient at the nucleus, with the atoms at rest and no spin. η is that tensor's asymmetry, from 0 to 1, and near 1 the sign of C_Q means little. Q is 2.85783 for ²H, −25.58 for ¹⁷O, 772 for ¹¹⁵In, 107 for ⁷¹Ga and 122 for ⁶⁷Zn, in mb (Pyykkö, Mol. Phys. 116, 1328, 2018), the last good to 8%. The cores are frozen, so their polarisation is left out. The atoms described are any H, any hydroxyl's O, the nearest metal to any H on metal and, where electrons are trapped, the nearby metal or pair of metals whose spheres gain most s electrons in r²SCAN. Beside an H, those must also match the metals that hold the electrons in our DFT code. If that leaves no O or no metal, the most changed one is added, which is that within 4 Å whose 1s level the defect moves most, up or down. In, Ga and Zn count as bonded to O within 2.65, 2.35 and 2.5 Å, and to H within 2.45, 2.2 and 2.25, and H to O within 1.3.", "film's_making": "The film is modelled by 8 cubic, periodic and stoichiometric cells of 174 atoms, with no surface and no hydrogen of their own. A learned potential cooled each from a melt, at 10 K/ps from 1,900 to 700 K, at no pressure. r²SCAN relaxed the cells to zero pressure, though a cube keeps a shear stress of about 1 GPa, and aged them: it put a vacancy (neutral, and +2) or a proton at each O, or a hydride beside each metal atom, relaxed, undid that and relaxed again, and kept any form that was over 0.04 eV lower with no O–O or metal–metal bond. A wider search can still find lower ones. A sputtered or ALD film isn't made so, and its structure may differ.", "known_errors": "Against PySCF's r²SCAN with all electrons in 11 small molecules, the gradients at In, Ga and Zn were on average 10 to 12% too small with the usual potentials, and 2 to 4% with semicore ones, which free the next s and p shells. With either they were about 4% too small at O, and 3% too large at H. In four cells of amorphous InGaZnO₄, semicore potentials raised In's by 10%, Ga's by 9% and Zn's by 4%. No value here is corrected for that. In five defects' cells with the usual potentials, a cutoff of 600 eV or four k-points moved an element's in r²SCAN by under 1% on average. No larger cell was tried, and no second code has repeated a film.", "lab_check": "Against seven measured couplings of Zn, Ga and O in crystalline oxides and hydroxides, r²SCAN's median miss was 20%, which misses our bar of 15%, LAK's 20% and HSE06's 18%. r²SCAN's were 20 to 26% too small at three Ga, 43% at the one Zn, and up to 17% too large at three O. With semicore potentials, which we tried afterwards, its median miss was 18%. We found none at In or H, or in a film.", "series": "Quadrupole couplings: single H atoms in oxygen vacancies in amorphous In–Ga–Zn oxide (In:Ga:Zn = 3:2:1)", "cell": {"name": "cell 8, site 107", "atoms_with_no_defect": "In36 Ga24 Zn12 O102", "side_Å": 13.08, "film's_density_g/cm³": 6.15}, "charge": "+1", "hydrogen_is": "H on metal", "metals_about_the_vacant_site_in_the_perfect_film": "InGaZn2", "atoms_within_4_Å_of_the_defect_or_described_below,_by_their_numbers_in_this_cell,_xyz_in_Å": "the vacant site: 0.32 0.05 -0.06; H 173: 0.00 0.00 0.00; Zn 62: -0.75 -0.90 1.43; In 17: -0.55 1.60 -0.88; Zn 65: 1.63 1.05 1.51; Ga 54: 0.89 -1.06 -2.28; O 89: 0.41 0.78 -2.61; O 91: 0.88 -2.40 -0.95; O 116: 0.28 2.54 0.92; O 140: 0.60 -0.18 2.64; O 106: -2.37 0.19 1.71; O 153: 3.18 0.02 0.87; O 115: -1.14 -1.43 -2.45; O 107: -2.58 1.28 -1.12; O 112: -1.75 -2.51 0.94; O 87: 2.84 -0.60 -2.16; In 35: -1.20 -3.07 -1.05; Ga 55: -3.52 0.52 0.32; Ga 57: 3.83 -0.92 -0.59; O 144: -0.43 3.55 -1.69; Ga 39: -0.79 3.10 2.32; O 130: 2.38 2.79 -2.05; In 18: -2.96 -0.21 -2.64", "about_this_form": ["The film doesn't go back once this defect is undone, so its changes include a lasting rearrangement."], "nuclei": [{"nucleus": "²H of atom 173", "is": "an H on metal", "neighbours_(and_how_many_O_each_metal_has)": "Zn at 1.85 Å (3 O), In at 1.90 Å (4 O); nearest O at 2.71 and 2.71 Å", "C_Q_MHz": {"r²SCAN": 0.042, "LAK": 0.043, "HSE06": 0.044}, "η": {"r²SCAN": 0.23, "LAK": 0.22, "HSE06": 0.23}}, {"nucleus": "¹⁷O of atom 87", "is": "the most changed O within 4 Å", "neighbours_(and_how_many_O_each_metal_has)": "Ga at 1.88 Å (4 O), Ga at 2.01 Å (5 O), In at 2.13 Å (5 O), In at 2.48 Å (5 O)", "from_the_defect_Å": 3.34, "in_the_perfect_film": "Ga at 1.93 Å (4 O), Ga at 2.00 Å (5 O), In at 2.17 Å (5 O), In at 2.46 Å (5 O)", "moved_from_there_Å": 0.17, "in_the_perfect_film_in_r²SCAN": {"C_Q_MHz": 2.76, "η": 0.3}, "C_Q_MHz": {"r²SCAN": 3.01, "LAK": 2.83, "HSE06": 3.15}, "η": {"r²SCAN": 0.76, "LAK": 0.74, "HSE06": 0.79}}, {"nucleus": "⁶⁷Zn of atom 62", "is": "the nearest metal to an H on metal", "neighbours": "O at 1.95, 1.96 and 1.97 Å; H at 1.85 Å; nearest metal Zn at 3.09 Å", "from_the_defect_Å": 1.85, "in_the_perfect_film": "O at 1.97, 1.98, 1.98 and 2.04 Å; nearest metal Zn at 2.96 Å", "moved_from_there_Å": 0.06, "in_the_perfect_film_in_r²SCAN": {"C_Q_MHz": -19.3, "η": 0.51}, "C_Q_MHz": {"r²SCAN": 24.8, "LAK": 24.7, "HSE06": 24.9}, "η": {"r²SCAN": 0.88, "LAK": 0.91, "HSE06": 0.94}}], "other_atoms_within_4_Å": {"columns": "the atom (and its neighbours), its distance from the defect in Å, C_Q in MHz in the perfect film in r²SCAN, the same here in r²SCAN, LAK and HSE06, and η here in r²SCAN", "rows": ["In 17 (4 O and 1 H, was 5 O) 1.90 174 -110 -112 -113 0.80", "Zn 65 (4 O, was 5 O) 2.28 10.8 16.5 16.8 16.6 0.07", "Ga 54 (5 O) 2.55 -7.5 -14.6 -14.8 -15.2 0.36", "O 89 (In2Ga2) 2.65 3.97 4.81 4.62 4.94 0.54", "O 91 (InGa2) 2.66 4.89 4.91 -4.69 5.13 0.98", "O 116 (InGaZn2) 2.68 -4.08 -3.99 -3.88 -4.11 0.48", "O 140 (GaZn3) 2.71 -2.15 -2.38 -2.32 -2.46 0.72", "O 106 (InGaZn) 2.93 4.42 4.43 4.14 4.61 0.88", "O 153 (Ga2Zn) 3.01 5.73 6.00 5.61 6.21 0.15", "O 115 (In3Ga) 3.06 1.65 2.99 2.86 3.11 0.65", "O 107 (In2Ga) 3.09 3.83 3.82 3.54 3.99 0.17", "O 112 (In3Zn) 3.20 -2.02 2.43 -2.25 2.54 0.94", "In 35 (5 O) 3.46 -212 -189 -188 -201 0.71", "Ga 55 (4 O) 3.57 15.3 14.8 15.0 15.4 0.12", "Ga 57 (4 O) 3.68 8.1 4.3 4.3 4.5 0.23", "O 144 (In2GaZn) 3.93 -2.78 -2.75 -2.57 -2.90 0.70", "Ga 39 (4 O) 3.96 -18.7 -15.3 -15.4 -16.2 0.76", "O 130 (In2Zn) 3.96 3.91 4.00 3.73 4.20 0.62", "In 18 (5 O, was 6 O) 3.97 -243 98 97 104 0.99"]}, "run_times": ["r²SCAN ground state, with core levels and field gradients, in VASP, 2 runs (174 atoms): 703 to 797 s each on 16 vCPUs (AMD EPYC, Intel Xeon).", "LAK ground state, with core levels and field gradients, in VASP (174 atoms): 1,007 s on 16 vCPUs (AMD EPYC).", "HSE06 ground state, with core levels and field gradients, in VASP (174 atoms): 2,873 s on 16 vCPUs (AMD EPYC)."]}